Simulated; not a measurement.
{"formula": "C6H10NO5P", "space_group": "P-1", "property": "spin–orbit splittings at the band edges", "method": {"name": "r²SCAN with spin–orbit coupling", "program": "dft", "known_error": "In our tests on 11 semiconductors with no atom heavier than tellurium, r²SCAN's split-off energies were typically 5% under the measured ones (in Carrier and Wei, arXiv:cond-mat/0403409), while its gaps are usually too narrow, and its spin splittings have had only one test against measurement (Sakano et al., arXiv:1205.3005)."}, "notes": ["The bands, and so the gap, were made self-consistent with spin–orbit coupling, with no atom moved.", "The crystal has an inversion, which with time reversal keeps every level twofold, so no band's spins are split.", "Coordinates of k are in the reciprocal axes of the conventional cell.", "The remaining notes are on the crystal's structure and ground state.", "In a crystal of molecules, the gap in r²SCAN+rVV10 was typically 35 to 45% narrower than by G₀W₀ in our tests."], "values": {"r²SCAN_gap_without_the_coupling_eV": 3.8, "r²SCAN_gap_with_the_coupling_eV": 3.8, "valence_top_at": "near k = (0.08, 0.46, 0.29)", "conduction_bottom_at": "zone-boundary point k = (0, 0, 0.5)", "valence_spin_splitting_meV": 0, "valence_spin_splitting_coefficient_α_eV_Å": 0, "conduction_spin_splitting_meV": 0, "conduction_spin_splitting_coefficient_α_eV_Å": 0}, "structure": {"cell": {"a": 7.686, "b": 7.723, "c": 8.227, "alpha": 63.67, "beta": 68.36, "gamma": 69.42}, "sites": [["C", "2i", 0.0161, 0.3288, 0.2779], ["C", "2i", 0.13, 0.0921, 0.7411], ["C", "2i", 0.1471, 0.1319, 0.54], ["C", "2i", 0.157, 0.2271, 0.1703], ["C", "2i", 0.29, 0.0226, 0.4372], ["C", "2i", 0.2965, 0.0723, 0.2514], ["H", "2i", 0.0995, 0.5507, 0.7704], ["H", "2i", 0.081, 0.9537, 0.8297], ["H", "2i", 0.0947, 0.636, 0.4709], ["H", "2i", 0.1242, 0.7532, 0.1566], ["H", "2i", 0.1581, 0.2657, 0.0265], ["H", "2i", 0.2741, 0.0647, 0.7558], ["H", "2i", 0.3938, 0.9, 0.5051], ["H", "2i", 0.378, 0.3928, 0.6128], ["H", "2i", 0.4092, 0.9891, 0.1703], ["H", "2i", 0.3905, 0.6499, 0.9179], ["P", "2i", 0.4647, 0.556, 0.242], ["O", "2i", 0.0128, 0.2509, 0.7986], ["O", "2i", 0.3223, 0.4831, 0.4291], ["O", "2i", 0.3712, 0.6989, 0.0835], ["O", "2i", 0.4086, 0.3342, 0.74], ["O", "2i", 0.3886, 0.6272, 0.8057], ["N", "2i", 0.0163, 0.28, 0.4563]], "relaxed_in": "r²SCAN+rVV10", "starting_structure": "a measured one from the Crystallography Open Database"}, "ground_state": {"method": "r²SCAN+rVV10", "program": "dft", "energy_above_hull_meV_per_atom": 145, "magnetic_order": "none"}, "notes_on_the_results": {"notes": ["Without the coupling, neither edge is a threefold level that lies clear of the other bands, so no split-off energy is given.", "The remaining notes are on the crystal's structure and ground state.", "Its volume ends 7% smaller than in the measured structure from which it began. The calculation leaves out thermal and zero-point expansion."]}, "run_times": {"this_property": ["r²SCAN single point, 2 runs (46 atoms): 5 s (3×3×3 k-mesh) and 14 s (120 k-points) on 16 vCPUs (AMD EPYC).", "r²SCAN single point with band energies, 3 runs (46 atoms, 3×3×3 k-mesh): from 9 s (bands at 38 k-points) to 22 s (bands at 125 k-points) on 16 vCPUs, summing to 42 s.", "r²SCAN+SOC single point with band energies (46 atoms, 3×3×3 k-mesh, with a search for the band edges over many further k-points): 22 s on 16 vCPUs (Intel Xeon).", "Together these used 22 vCPU-minutes."]}}